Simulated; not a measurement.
{"formula": "SiS2", "space_group": "Ibam", "property": "phonon-limited carrier mobility", "of": {"carriers": "electrons"}, "method": {"name": "An attempt at the iterated Boltzmann equation with all phonons and electron–phonon matrix elements in PBEsol at the structure given, dipoles and quadrupoles included, on bands that our own script fitted to HSE06's, without spin–orbit coupling", "program": "ABINIT 10.8.3, and our DFT code for HSE06's bands", "known_error": "In our tests it found imaginary phonons in several crystals that exist at 300 K, among them halides of silver and thallium, and cubic perovskites."}, "notes": ["The remaining notes are on the crystal's structure and ground state.", "The crystal lies 7 meV per atom above another structure of this formula, one from the Materials Project in space group P2_1/c, whose strongest bonds, judged by their lengths, form layers.", "A real form can lie above another if it is made at high pressure or temperature. DFT can also misrank two forms, as r²SCAN puts rutile above anatase, and hcp Co above bcc.", "The gap in r²SCAN+rVV10 is typically 20 to 30% too narrow, by our tests."], "structure": {"cell": {"a": 5.538, "b": 9.543, "c": 5.524}, "sites": [["Si", "4a", 0, 0, 0.25], ["S", "8j", 0.2109, 0.1184, 0]], "relaxed_in": "r²SCAN+rVV10", "starting_structure": "a measured one from the Crystallography Open Database"}, "values": {"drift_mobility_300K_cm2_per_V_s": null}, "ground_state": {"method": "r²SCAN+rVV10", "program": "our DFT code", "energy_above_hull_meV_per_atom": 7, "magnetic_order": "none"}, "notes_on_the_results": {"notes": ["No value is given, since the crystal's softest phonons come out imaginary or near zero between the wavevectors that were calculated, either because it is very soft or unstable, or because there are too few of those. PBEsol, which didn't relax this structure and has no long-range dispersion forces, may also be at fault for those phonons.", "The run's numbers follow all the same, and may be far off. Its mobility at 300 K came out at 59 cm²/(V s) as a mean over directions, with 70 along a, 59 along b and 46 along c. The imaginary phonons, which reach about 2i meV, are left out of the scattering. Real phonons near zero energy scatter too strongly, since nothing here stiffens them as the atoms' own motion would at 300 K.", "The electrons lie in two valleys near k = (0, 1, 0.17) in the cell's reciprocal vectors. The valleys' places and number are PBEsol's.", "Averaged over the electrons at 300 K, their conductivity mass is 0.90 mₑ as a mean over directions and their density-of-states mass, for all the valleys together, 1.45 mₑ. The mobility and that conductivity mass imply that they lose their momentum every 30 fs.", "With PBEsol's gap widened by 1.20 eV to HSE06's, the electronic permittivity is 3.8 and the static one 4.9 as a mean over directions. The difference between their inverses, 0.061, and the polar phonons' energy set how strongly those of long wavelength scatter. The highest phonon has 78 meV. At shorter wavelengths the scattering keeps more of PBEsol's own screening.", "With a third as many wavevectors for the carriers, the mobility is 19% lower, so a finer mesh would probably raise it further."]}, "run_times": {"this_property": ["ABINIT, PBEsol search for band valleys with its ground state (6 atoms): 2.4 min on 32 vCPUs (AMD EPYC).", "ABINIT, PBEsol DFPT electron–phonon coupling with its ground state and iterative Boltzmann mobilities, completed despite a soft phonon (6 atoms, 3×3×3 q-mesh, k-meshes up to 24×24×24 near the band edge): 9.7 min on 60 vCPUs (Intel Xeon)."]}}